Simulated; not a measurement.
{"formula": "CdGa2TeO6", "space_group": "C2/c", "property": "Bader charges", "method": {"name": "r²SCAN, with Bader's analysis of the density", "program": "our DFT code", "known_error": "In our tests on over 100 crystals, our DFT code's and VASP's mean charges of an element differed by 0.01 e in the median, and by about 0.3 e at most, in perchlorates, where our DFT code's match a calculation with all the electrons."}, "notes": ["Sites are numbered by element in the order of the structure's list, and are given only where an element's atoms differ by 0.05 e or more.", "A Bader charge is not an oxidation state: in a salt it's usually smaller, and in an alloy it also counts how the atoms share the space.", "Our own script averages the atoms' charges, and gives any maximum of the density on a bond between two like atoms of a non-metal or metalloid to those atoms.", "The values leave out spin–orbit coupling.", "The remaining notes are on the crystal's structure and ground state.", "The gap in r²SCAN is typically 20 to 30% too narrow, by our tests."], "structure": {"cell": {"a": 10.361, "b": 9.08, "c": 5.76, "beta": 104.47}, "sites": [["Cd", "4e", 0, 0.0937, 0.25], ["Ga", "8f", 0.2068, 0.4074, 0.2499], ["Te", "4e", 0, 0.7175, 0.25], ["O", "8f", 0.1046, 0.122, 0.6578], ["O", "8f", 0.1192, 0.2461, 0.0906], ["O", "8f", 0.1687, 0.4382, 0.5387]], "relaxed_in": "r²SCAN", "starting_structure": "a calculated one from the Alexandria database"}, "values": {"mean_charges_e": {"Cd": 1.36, "Ga": 1.95, "Te": 2.43, "O": -1.28}, "charges_of_unlike_sites_e": {"O1": -1.26, "O2": -1.27, "O3": -1.32}, "mean_basin_volumes_Å3": {"Cd": 14.2, "Ga": 8.9, "Te": 15.5, "O": 14.0}}, "ground_state": {"method": "r²SCAN", "program": "our DFT code", "energy_above_hull_meV_per_atom": 60, "magnetic_order": "none"}, "run_times": {"this_property": ["Our DFT code, r²SCAN single point with Bader charges (20 atoms, 144 k-points): 14 s on 16 vCPUs (Intel Xeon)."]}}